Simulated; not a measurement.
{"formula": "Ir2CuSn", "space_group": "Fm-3m", "property": "relaxed structure and formation energy", "method": {"name": "r²SCAN", "program": "our DFT code", "known_error": "On alloys and other crystals with few anions or none in our tests, it missed measured formation enthalpies by 0.05 eV per atom and volumes by 1.5% on average. Its competing phases and elements may have used any of our builds. Put on one zero, their energies agreed within 0.13 meV per atom in nine of ten, but about one magnetic run in fifty ended in another state."}, "notes": ["A learned potential took the relaxation's first steps, and DFT finished it. No distortion of lower symmetry was looked for, except any that an order of spins or orbitals brings, so the crystal may be unstable against one.", "The values with spin–orbit coupling rest on a further run, with no atom moved. All the others leave it out. In our tests on six compounds, our DFT code and VASP differed by 0.01 eV per atom on average in the coupling's effect on the formation energy.", "The hull is built from a list of measured and predicted phases of these elements, in the same method. Most of those were relaxed by a learned potential and then loosely by DFT, which in a few left the potential's cell as it was.", "In our tests the cohesive energies of 22 transition metals missed by 0.4 eV per atom on average, and a compound carries its elements' errors in proportion.", "The states at the Fermi level are averaged over about 0.1 eV.", "The formation energy is relative to fcc Ir, fcc Cu and grey Sn.", "Our list of phases has no other structure of this formula, so none was compared.", "r²SCAN puts grey tin, the reference for Sn, about 0.1 eV per atom too far below white tin, the metal (against the real difference in Mehl et al., arXiv:2010.07168). So a metal's formation energy can be about 0.1 eV too high for each Sn atom, as our fit to measured intermetallics also finds, with a wide scatter. That changes its energy above the hull only where elemental Sn is a competing phase."], "structure": {"cell": {"a": 6.194}, "sites": [["Ir", "8c", 0.25, 0.25, 0.25], ["Cu", "4a", 0, 0, 0], ["Sn", "4b", 0.5, 0.5, 0.5]], "relaxed_in": "r²SCAN", "before_relaxation": {"source": "a calculated one from the Alexandria database", "space_group": "Fm-3m", "cell": {"a": 6.258}, "sites": [["Ir", "8c", 0.25, 0.25, 0.25], ["Cu", "4a", 0, 0, 0], ["Sn", "4b", 0.5, 0.5, 0.5]]}}, "values": {"formation_energy_eV_per_atom": -0.029, "energy_above_hull_meV_per_atom": 97, "cohesive_energy_eV_per_atom": 5.38, "band_gap_eV": 0.0, "states_at_fermi_level_per_eV_per_atom": 0.31, "unenhanced_sommerfeld_coefficient_mJ_per_K2_per_mol_of_atoms": 0.74, "density_g_per_cm3": 15.84, "volume_Å3_per_atom": 14.86, "magnetic_order": "none", "formation_energy_with_spin_orbit_eV_per_atom": -0.003, "band_gap_with_spin_orbit_eV": 0.0, "states_at_fermi_level_with_spin_orbit_per_eV_per_atom": 0.34, "dimensions_of_bonding": 3, "is_polar": false, "nearest_neighbours_Å": {"Ir–Cu": 2.68, "Ir–Sn": 2.68}, "neighbours": {"Ir": "4 Cu at 2.68 Å, 4 Sn at 2.68 Å and 6 Ir at 3.10 Å", "Cu": "8 Ir at 2.68 Å and 6 Sn at 3.10 Å", "Sn": "8 Ir at 2.68 Å and 6 Cu at 3.10 Å"}, "lowest_mixture_of_other_formulas": [{"formula": "IrSn", "space_group": "P6_3/mmc", "share_of_atoms": 0.5, "formation_energy_eV_per_atom": -0.253, "structure_is_from": "the Materials Project"}, {"formula": "Cu", "share_of_atoms": 0.25}, {"formula": "Ir", "share_of_atoms": 0.25}], "energy_above_that_mixture_meV_per_atom": 97}, "notes_on_the_results": {"notes": ["The relaxed crystal is itself among the listed phases, one built by analogy with a form of Rh₂CuSn.", "No lower state came from starting with parallel spins."]}, "run_times": {"relaxation_and_ground_state": ["The learned potential PET-MAD, first guess at the structure, which DFT may not use (4 atoms): 14 s on 4 vCPUs (AMD EPYC).", "Our DFT code, r²SCAN single point, 4 runs (4 atoms): from 5 s (8×8×8 k-mesh, light settings) to 7 s (8×8×8 k-mesh, spin-polarised, light settings) on 4 vCPUs (Intel Xeon), summing to 25 s.", "Our DFT code, r²SCAN relaxation, 2 runs (4 atoms, 4 steps): 8 s (9×9×9 k-mesh) and 13 s (15×15×15 k-mesh) on 4 vCPUs (Intel Xeon).", "Our DFT code, r²SCAN single point with band energies (4 atoms, 9×9×9 k-mesh, bands at 132 k-points): 8 s on 4 vCPUs (Intel Xeon).", "Our DFT code, r²SCAN single point with density of states (4 atoms, 13×13×13 k-mesh): 9 s on 4 vCPUs (Intel Xeon).", "Our DFT code, r²SCAN+SOC single point with density of states (4 atoms, 13×13×13 k-mesh): 13 s on 16 vCPUs (Intel Xeon).", "Together these used 8.6 vCPU-minutes."]}}